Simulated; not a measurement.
{"formula": "Rb2LiAlAs2", "space_group": "Ibam", "property": "orbital make-up of the electronic states", "method": {"name": "r²SCAN+rVV10, with Löwdin's projections of the states", "program": "our DFT code", "known_error": "In our tests on 61 crystals, our DFT code and VASP agreed within 0.05 eV on a centre and 1 point on a share nine times in ten, but another choice of orbitals often changes a share by 10 to 60% of itself, and typically moves a centre by 0.1 eV, or by 0.3 for an early metal's d and 0.7 for a metal's p."}, "notes": ["Our DFT code projects the states on free atoms' orbitals, made orthogonal by Löwdin's method, and our own script averages over energy, so counts and shares are approximate.", "A shell's centre is the mean energy of the middle 80% of its filled states, over all its element's atoms, and its marks are the means around their 10% and 90% points. Its count includes its share of the bonds, so a formally empty shell has one too.", "Energies are from the valence-band top, and states are counted down to −17 eV. A shell may have gaps between its marks, so its centre is a mean and needn't be a level. Weight in a distant band can pull a mark far out, and the centre too.", "The shares of the highest filled and the lowest empty state are means over any states that are degenerate with them. Those within 0.3 eV can differ, since a flatter band nearby can outweigh that state.", "These states are calculated without spin–orbit coupling, which would split Rb 4p.", "The remaining notes are on the crystal's structure and ground state.", "The gap in r²SCAN+rVV10 is typically 20 to 30% too narrow, by our tests."], "caution": "Some of these results are doubtful; see the notes after them.", "values": {"filled_shells": {"Rb 4p": {"electrons_per_atom": 6.0, "centre_eV": -11.96, "lower_mark_eV": -12.3, "upper_mark_eV": -11.6}, "Al 3p": {"electrons_per_atom": 1.9, "centre_eV": null, "lower_mark_eV": null, "upper_mark_eV": -1.3}, "As 4s": {"electrons_per_atom": 1.6, "centre_eV": -9.69, "lower_mark_eV": -10.9, "upper_mark_eV": -6.0}, "As 4p": {"electrons_per_atom": 4.4, "centre_eV": -1.55, "lower_mark_eV": -3.9, "upper_mark_eV": -0.3}}, "shares_within_0.3_eV_of_the_valence_band_top_percent": {"As 4p": 93, "Al 3p": 1, "the rest": 6}, "shares_within_0.3_eV_of_the_conduction_band_bottom_percent": {"As 4s": 26, "As 4p": 7, "Al 3p": 2, "the rest": 65}, "shares_of_the_highest_filled_state_percent": {"As 4p": 95, "the rest": 5}, "shares_of_the_lowest_empty_state_percent": {"As 4s": 32, "As 4p": 2, "the rest": 66}}, "structure": {"cell": {"a": 6.391, "b": 15.625, "c": 6.325}, "sites": [["Rb", "8j", 0.2265, 0.1746, 0], ["Li", "4a", 0, 0, 0.25], ["Al", "4b", 0.5, 0, 0.25], ["As", "8j", 0.2222, 0.4135, 0]], "relaxed_in": "r²SCAN+rVV10", "starting_structure": "a calculated one, made by putting other elements into a structure from the Materials Project or the Crystallography Open Database and relaxing it with the learned potential PET-OMat"}, "ground_state": {"method": "r²SCAN+rVV10", "program": "our DFT code", "energy_above_hull_meV_per_atom": 0, "magnetic_order": "none"}, "notes_on_the_results": {"notes": ["Part of Al 3p lies far down, among the s bands, which pull its lower mark down to −10.4 eV, and can pull its centre too, which comes out at −4.58 eV, so neither is given as a value.", "The highest energy at which Rb 4p holds most of the states is −11.70 eV, and the next band begins 0.80 eV above that.", "The rest of the states lies in shells that aren't named, such as most elements' outer s, or in no orbital, as between the atoms. At the conduction-band bottom it is so large that the named shells are a poor description. Most metals' empty p shells aren't projected on, so their neighbours' counts and shares take in part of that weight."]}, "run_times": {"this_property": ["Our DFT code, r²SCAN+rVV10 single point with density of states (12 atoms, 5×5×5 k-mesh, 10×10×10 k-mesh for the density of states): 34 s on 16 vCPUs (Intel Xeon)."]}}